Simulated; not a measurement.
{"formula": "LiYHfS4", "space_group": "Imma", "property": "orbital make-up of the electronic states", "method": {"name": "r²SCAN, with Löwdin's projections of the states", "program": "our DFT code", "known_error": "In our tests on 61 crystals, our DFT code and VASP agreed within 0.05 eV on a centre and 1 point on a share nine times in ten, but another choice of orbitals often changes a share by 10 to 60% of itself, and typically moves a centre by 0.1 eV, or by 0.3 for an early metal's d and 0.7 for a metal's p."}, "notes": ["Our DFT code projects the states on free atoms' orbitals, made orthogonal by Löwdin's method, and our own script averages over energy, so counts and shares are approximate.", "A shell's centre is the mean energy of the middle 80% of its filled states, over all its element's atoms, and its marks are the means around their 10% and 90% points. Its count includes its share of the bonds, so a formally empty shell has one too.", "Energies are from the valence-band top, and states are counted down to −17 eV. A shell may have gaps between its marks, so its centre is a mean and needn't be a level. Weight in a distant band can pull a mark far out, and the centre too.", "The shares of the highest filled and the lowest empty state are means over any states that are degenerate with them. Those within 0.3 eV can differ, since a flatter band nearby can outweigh that state.", "The rest of the states lies in shells that aren't named, such as most elements' outer s, or in no orbital, as between the atoms. Most metals' empty p shells aren't projected on, so their neighbours' counts and shares take in part of that weight.", "The d shell of Y is wide enough to take in part of the neighbours' states, so its weight in the filled states can be too high.", "These states are calculated without spin–orbit coupling, which would split Hf 5d.", "The remaining notes are on the crystal's structure and ground state.", "The gap in r²SCAN is typically 20 to 30% too narrow, by our tests."], "values": {"filled_shells": {"Y 4d": {"electrons_per_atom": 1.7, "centre_eV": null, "lower_mark_eV": null, "upper_mark_eV": -1.1}, "Hf 5d": {"electrons_per_atom": 2.5, "centre_eV": null, "lower_mark_eV": null, "upper_mark_eV": -1.6}, "S 3p": {"electrons_per_atom": 4.8, "centre_eV": -1.97, "lower_mark_eV": -3.4, "upper_mark_eV": -0.7}}, "shares_within_0.3_eV_of_the_valence_band_top_percent": {"S 3p": 95, "Hf 5d": 2, "Y 4d": 1, "the rest": 2}, "shares_within_0.3_eV_of_the_conduction_band_bottom_percent": {"Hf 5d": 68, "Y 4d": 16, "S 3p": 9, "the rest": 8}, "shares_of_the_highest_filled_state_percent": {"S 3p": 98, "the rest": 2}, "shares_of_the_lowest_empty_state_percent": {"Hf 5d": 66, "Y 4d": 24, "S 3p": 5, "the rest": 6}}, "structure": {"cell": {"a": 7.503, "b": 7.857, "c": 10.927}, "sites": [["Li", "4e", 0, 0.25, 0.6217], ["Y", "4a", 0, 0, 0], ["Hf", "4c", 0.25, 0.25, 0.25], ["S", "8h", 0, 0.0252, 0.2503], ["S", "8i", 0.2476, 0.25, 0.0177]], "relaxed_in": "r²SCAN", "starting_structure": "a calculated one from the Alexandria database"}, "ground_state": {"method": "r²SCAN", "program": "our DFT code", "energy_above_hull_meV_per_atom": 0, "magnetic_order": "none"}, "notes_on_the_results": {"notes": ["Part of Y 4d lies far down, among the s bands, which pull its lower mark down to −11.6 eV, and can pull its centre too, which comes out at −3.27 eV, so neither is given as a value.", "Part of Hf 5d lies far down, among the s bands, which pull its lower mark down to −11.1 eV, and can pull its centre too, which comes out at −3.48 eV, so neither is given as a value."]}, "run_times": {"this_property": ["Our DFT code, r²SCAN single point with density of states (14 atoms, 5×5×5 k-mesh, 10×10×10 k-mesh for the density of states): 46 s on 16 vCPUs (Intel Xeon)."]}}